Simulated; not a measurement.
{"material": "amorphous SiO₂/largely crystalline HfO₂ with an oxide layer of Cs", "family": "dipole layers between amorphous silica and largely crystalline hafnia", "design": {"dopant": "Cs", "codopant": null, "share": 50}, "added_cations_1e14_per_cm2": {"Cs": 7.26}, "method": "Learned potentials made this structure. NEP89 quenched the two films, and PET-MAD relaxed them, and then, with every mass set to 25 u, melted the middle of the stack at 5000 K, held it at 3200 K for 4.5 ps, cooled it to 1400 K in 9 ps and then to 100 K, and relaxed it. r²SCAN at 500 eV (PAW, Γ point, dipole correction) then relaxed it for up to 12 steps, towards 0.12 eV/Å. Atoms tagged 0 stayed where the potentials put them, and those tagged 2 moved as one body. The undoped stacks' and crystalline oxides' values were calculated beforehand in the DFT code, with the same PAW files. A threshold shift is the vacuum step of a blank, which is the same stack with a layer of HfO₂, less this stack's.", "check_against_measurements": "This method missed its check: for six elements, differences between mean shifts were 0.32 V off, where 0.25 was allowed and predicting no change gives 0.44. That supports a large change's direction, and not its size. The other quantities are unchecked. No measured shift was compared for Cs.", "limits": "There is no silicon channel, gate metal or fixed charge, and the layer was put at the interface by hand. The potentials have no explicit long-range electrostatics. PET-MAD's energies favour large dipoles more than r²SCAN's do, so it probably exaggerates differences between layers. The slab's free faces can set its gap. The melt's height is fixed by an assumed volume for each oxide, which the added thickness mostly repeats.", "note": "This is one small glass. Its step scatters from glass to glass by 0.6 to 1.2 V, depending on the layer, so only the mean of many is a prediction. A state's shares are as the DFT code divides it among the atoms, and another division would give other shares.", "zero_of_the_shifts": "The blank only adds HfO₂ to HfO₂, which should shift nothing, yet its vacuum step lies 0.26 ± 0.05 V from that of the stack with no layer, for an unknown cause. So the zero of these shifts is unsure by about that much, and those from the blank were mostly more negative than the measured ones.", "threshold_shift_of_all_cells_V": {"mean": -2.41, "standard_error": 0.131, "cells": 118, "mean_from_the_stack_with_no_layer": -2.133}, "r2SCAN": {"vacuum_step_hafnia_less_silica_eV": -0.547, "slab_gap_eV": 3.815, "highest_filled_state_shares": {"O": 0.92, "Si": 0.04, "Hf": 0.01, "Cs": 0.02}, "lowest_empty_state_shares": {"O": 0.39, "Si": 0.0, "Hf": 0.61, "Cs": 0.0}, "threshold_shift_V": 0.0, "largest_force_left_eV_per_angstrom": 0.579, "dopants": {"Cs": {"effective_coordination_number": 5.51, "oxygen_bond_angstrom": 3.06, "share_of_its_oxygens_on_Si": 0.64, "share_of_its_oxygens_on_Hf": 0.36}}, "Si_O_Si_bridges": 46, "oxygens_on_one_Si": 4, "O_O_bonds": 0}, "structure_from_the_learned_potentials": {"cell_angstrom": [10.5, 10.5, 31.0], "elements": "O O Si Si O O O O O Si O O O Si Si Si O O Si O Si O O Si O Si O Si O O O O O O O Si Si O Si O Si Si Si O O O Si Si O Si O O O O Si O O Si O O O O O O Si O O O O O Si O Hf O O O O Hf Hf Hf O O O O O Hf O Hf O Hf O O O O Hf Hf O O Hf O O O Hf Hf Hf O O O O Hf O O Hf O O Hf Hf O O O O O O O O Hf O Hf O O O O Hf O O O Hf Hf O Hf O O Hf O Cs O Cs Cs O Cs Cs Cs O Cs Cs O", "tags": "010111000101001111101011001110110110000000100001010000011011101101010011221212221111212121112222121211121222112221121122122111121112122122211212111111111111", "positions_angstrom": [[4.548, 9.423, 6.494], [9.802, 3.516, 9.569], [1.286, 8.733, 9.103], [0.358, 2.322, 10.02], [4.655, 1.63, 13.054], [3.748, 0.542, 10.864], [8.358, 1.677, 8.664], [8.595, 7.397, 7.958], [8.01, 4.345, 7.769], [3.557, 6.756, 10.352], [7.079, 8.586, 6.004], [9.975, 1.233, 10.903], [4.397, 6.359, 8.881], [4.321, 5.8, 7.384], [5.653, 7.926, 12.421], [3.853, 0.187, 12.504], [9.039, 9.334, 9.745], [10.079, 4.836, 14.793], [9.635, 5.362, 13.403], [0.946, 1.65, 8.646], [9.405, 7.754, 9.316], [2.76, 8.645, 8.416], [5.994, 1.379, 9.916], [4.33, 3.17, 12.555], [8.089, 6.135, 5.778], [7.242, 4.876, 6.425], [7.209, 8.392, 12.183], [4.372, 1.75, 9.995], [4.906, 9.354, 12.731], [6.336, 0.711, 5.522], [2.526, 7.9, 10.582], [2.802, 5.372, 10.906], [6.229, 2.314, 7.562], [5.883, 6.764, 13.572], [2.859, 3.786, 12.934], [0.662, 1.818, 7.035], [0.393, 9.435, 6.428], [3.767, 2.085, 8.496], [6.037, 2.273, 5.964], [2.039, 2.406, 6.46], [8.977, 3.139, 8.233], [6.831, 1.205, 8.562], [10.057, 10.102, 10.784], [0.237, 0.528, 6.129], [6.647, 10.227, 7.941], [4.456, 2.57, 5.823], [3.451, 2.866, 7.079], [8.754, 7.929, 12.073], [1.895, 8.942, 5.986], [1.83, 4.394, 11.767], [9.952, 2.892, 6.95], [6.951, 3.549, 5.452], [3.434, 4.455, 7.361], [9.718, 8.455, 5.835], [8.378, 7.651, 6.37], [4.408, 3.099, 10.909], [1.483, 3.053, 10.877], [3.227, 8.516, 6.842], [9.605, 9.351, 12.172], [8.015, 4.937, 13.017], [2.558, 0.028, 13.33], [3.613, 6.975, 6.514], [5.544, 4.131, 13.054], [4.95, 7.099, 11.22], [6.135, 9.835, 6.444], [8.844, 7.037, 10.683], [0.512, 7.299, 9.28], [9.398, 7.02, 13.242], [0.296, 9.447, 8.041], [5.799, 5.492, 6.818], [6.544, 5.23, 13.859], [1.046, 9.812, 10.326], [1.489, 0.101, 24.018], [5.324, 8.855, 23.539], [9.162, 10.39, 21.558], [0.12, 0.105, 25.491], [1.274, 7.091, 21.881], [9.326, 1.85, 25.118], [1.488, 7.101, 24.017], [9.326, 8.849, 25.121], [3.639, 5.744, 20.263], [1.639, 7.461, 18.028], [6.602, 1.733, 19.733], [1.224, 0.151, 21.897], [5.369, 7.104, 25.497], [7.963, 0.059, 19.966], [8.181, 0.1, 25.546], [5.39, 5.224, 21.256], [2.601, 1.851, 23.734], [10.344, 5.388, 21.48], [4.152, 3.374, 21.061], [8.48, 3.663, 17.959], [0.121, 7.104, 25.491], [8.18, 3.601, 25.545], [4.073, 8.849, 25.122], [6.737, 7.101, 24.023], [6.561, 3.576, 21.941], [0.074, 5.357, 23.534], [2.357, 10.485, 20.172], [7.849, 1.851, 23.735], [0.958, 8.892, 20.038], [9.223, 1.7, 19.79], [7.85, 3.405, 19.666], [1.488, 3.601, 24.017], [5.341, 8.966, 21.212], [8.18, 7.1, 25.548], [5.369, 0.103, 25.496], [7.85, 5.352, 23.734], [9.173, 9.545, 18.727], [5.446, 1.876, 21.423], [7.851, 8.85, 23.735], [5.369, 3.603, 25.497], [4.073, 5.35, 25.123], [2.966, 3.623, 18.177], [1.002, 5.336, 19.832], [4.074, 1.85, 25.124], [0.532, 9.167, 17.853], [6.023, 7.118, 21.78], [0.074, 8.855, 23.534], [5.323, 5.356, 23.54], [2.001, 10.489, 18.192], [0.12, 3.602, 25.489], [2.928, 3.602, 25.545], [10.395, 9.238, 16.083], [1.552, 1.928, 20.056], [10.483, 1.925, 21.357], [4.14, 0.435, 20.928], [6.738, 0.1, 24.024], [6.54, 0.093, 21.899], [9.233, 3.785, 21.166], [9.211, 7.034, 21.23], [2.929, 0.1, 25.546], [2.164, 7.115, 19.913], [0.074, 1.856, 23.532], [2.602, 8.851, 23.731], [3.536, 8.582, 20.332], [9.325, 5.351, 25.119], [6.737, 3.601, 24.023], [5.322, 1.856, 23.539], [2.499, 3.827, 19.974], [6.451, 9.222, 19.644], [2.928, 7.101, 25.544], [10.198, 8.697, 21.549], [2.601, 5.351, 23.733], [7.665, 9.235, 16.101], [0.387, 4.988, 12.293], [7.751, 1.758, 12.928], [0.261, 2.489, 16.804], [6.624, 5.0, 15.391], [1.657, 8.044, 14.018], [9.199, 6.082, 17.149], [4.778, 5.867, 17.342], [6.517, 4.971, 19.702], [4.214, 1.655, 16.726], [6.731, 4.959, 10.268], [1.189, 3.645, 21.921]]}, "structure_after_r2SCAN": {"cell_angstrom": [10.5, 10.5, 31.0], "elements": "O O Si Si O O O O O Si O O O Si Si Si O O Si O Si O O Si O Si O Si O O O O O O O Si Si O Si O Si Si Si O O O Si Si O Si O O O O Si O O Si O O O O O O Si O O O O O Si O Hf O O O O Hf Hf Hf O O O O O Hf O Hf O Hf O O O O Hf Hf O O Hf O O O Hf Hf Hf O O O O Hf O O Hf O O Hf Hf O O O O O O O O Hf O Hf O O O O Hf O O O Hf Hf O Hf O O Hf O Cs O Cs Cs O Cs Cs Cs O Cs Cs O", "tags": "010111000101001111101011001110110110000000100001010000011011101101010011221212221111212121112222121211121222112221121122122111121112122122211212111111111111", "positions_angstrom": [[4.548, 9.423, 6.494], [9.805, 3.518, 9.56], [1.286, 8.733, 9.103], [0.346, 2.316, 10.026], [4.632, 1.618, 13.085], [3.712, 0.54, 10.904], [8.358, 1.677, 8.664], [8.595, 7.397, 7.958], [8.01, 4.345, 7.769], [3.58, 6.741, 10.35], [7.079, 8.586, 6.004], [9.988, 1.23, 10.912], [4.397, 6.359, 8.881], [4.321, 5.8, 7.384], [5.635, 7.914, 12.434], [3.838, 0.184, 12.542], [9.044, 9.33, 9.738], [9.881, 4.679, 14.716], [9.584, 5.329, 13.35], [0.946, 1.65, 8.646], [9.401, 7.752, 9.321], [2.76, 8.645, 8.416], [5.954, 1.344, 9.889], [4.323, 3.14, 12.56], [8.089, 6.135, 5.778], [7.242, 4.876, 6.425], [7.201, 8.335, 12.236], [4.352, 1.721, 10.007], [4.856, 9.317, 12.725], [6.336, 0.711, 5.522], [2.549, 7.889, 10.566], [2.818, 5.372, 10.92], [6.229, 2.314, 7.562], [5.819, 6.758, 13.607], [2.849, 3.771, 12.926], [0.662, 1.818, 7.035], [0.393, 9.435, 6.428], [3.767, 2.085, 8.496], [6.037, 2.273, 5.964], [2.039, 2.406, 6.46], [8.977, 3.139, 8.233], [6.831, 1.205, 8.562], [10.04, 10.106, 10.806], [0.237, 0.528, 6.129], [6.647, 10.227, 7.941], [4.456, 2.57, 5.823], [3.451, 2.866, 7.079], [8.749, 7.903, 12.065], [1.895, 8.942, 5.986], [1.831, 4.385, 11.763], [9.952, 2.892, 6.95], [6.951, 3.549, 5.452], [3.434, 4.455, 7.361], [9.718, 8.455, 5.835], [8.378, 7.651, 6.37], [4.384, 3.072, 10.916], [1.481, 3.065, 10.857], [3.227, 8.516, 6.842], [9.608, 9.308, 12.167], [7.948, 5.014, 12.906], [2.569, -0.001, 13.411], [3.613, 6.975, 6.514], [5.503, 4.145, 13.048], [4.97, 7.081, 11.215], [6.135, 9.835, 6.444], [8.823, 7.028, 10.668], [0.512, 7.299, 9.28], [9.409, 6.988, 13.227], [0.296, 9.447, 8.041], [5.799, 5.492, 6.818], [6.523, 5.238, 13.794], [1.03, 9.79, 10.336], [1.515, -1.478, 23.774], [5.35, 7.276, 23.294], [9.201, 8.782, 21.254], [0.147, -1.474, 25.246], [1.326, 5.514, 21.637], [9.352, 0.272, 24.874], [1.514, 5.522, 23.772], [9.352, 7.271, 24.876], [3.734, 4.168, 20.003], [1.8, 5.91, 17.792], [6.642, 0.134, 19.431], [1.257, -1.428, 21.662], [5.395, 5.525, 25.252], [8.043, -1.547, 19.654], [8.207, -1.478, 25.302], [5.497, 3.636, 20.971], [2.627, 0.272, 23.49], [10.402, 3.814, 21.23], [4.223, 1.815, 20.889], [8.408, 1.956, 17.46], [0.148, 5.525, 25.247], [8.207, 2.023, 25.301], [4.099, 7.271, 24.878], [6.764, 5.522, 23.779], [6.653, 1.992, 21.669], [0.1, 3.778, 23.289], [2.437, 8.911, 19.991], [7.875, 0.273, 23.49], [1.038, 7.322, 19.793], [9.274, 0.114, 19.496], [7.89, 1.772, 19.248], [1.515, 2.022, 23.773], [5.421, 7.388, 20.984], [8.206, 5.522, 25.303], [5.395, -1.476, 25.251], [7.876, 3.773, 23.489], [9.28, 7.952, 18.432], [5.533, 0.303, 21.183], [7.878, 7.272, 23.49], [5.396, 2.024, 25.253], [4.099, 3.772, 24.879], [3.125, 1.926, 18.039], [1.108, 3.766, 19.594], [4.1, 0.271, 24.879], [0.693, 7.623, 17.599], [6.095, 5.532, 21.529], [0.1, 7.277, 23.29], [5.349, 3.777, 23.295], [2.166, 8.918, 18.008], [0.147, 2.024, 25.245], [2.954, 2.023, 25.301], [10.683, 8.055, 15.859], [1.584, 0.353, 19.838], [10.509, 0.359, 21.09], [4.217, -1.11, 20.668], [6.764, -1.479, 23.779], [6.592, -1.475, 21.658], [9.301, 2.255, 20.724], [9.288, 5.458, 20.936], [2.955, -1.478, 25.301], [2.254, 5.548, 19.694], [0.1, 0.277, 23.288], [2.628, 7.273, 23.486], [3.613, 7.02, 20.138], [9.351, 3.772, 24.875], [6.763, 2.023, 23.779], [5.348, 0.278, 23.295], [2.587, 2.252, 19.804], [6.523, 7.625, 19.405], [2.954, 5.522, 25.3], [10.272, 7.114, 21.299], [2.627, 3.773, 23.488], [7.901, 7.961, 15.645], [0.402, 5.006, 12.298], [8.077, 2.368, 14.646], [0.688, 0.847, 16.738], [6.715, 4.93, 15.307], [1.921, 7.734, 13.538], [8.906, 4.858, 17.538], [4.457, 4.353, 16.962], [6.584, 3.36, 19.381], [4.417, -0.141, 16.728], [6.718, 4.869, 10.262], [1.209, 2.068, 21.674]]}, "run_times": ["melt and quench of 2 cells with the learned potential PET-MAD, 64 runs (156 atoms): 2,062 to 5,764 s each on 4 vCPUs (AMD EPYC, Intel Xeon).", "r²SCAN relaxation, 125 runs (156 atoms): 145 to 1,074 s each on 16 vCPUs (AMD EPYC, Intel Xeon).", "HSE06 single point, 4 runs (156 atoms): 440 to 993 s each on 16 vCPUs (AMD EPYC, Intel Xeon)."]}